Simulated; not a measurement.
{"formula": "FeRh2S4", "space_group": "Fd-3m", "property": "surface energy and band edges", "of": {"face": "(1 1 0)", "terminations": ["FeRhS2, with S at 1.61 Å beneath it as cut", "S, with Rh at 0.14 Å beneath it as cut"]}, "method": {"name": "r²SCAN on a slab", "program": "dft", "known_error": "Magnets with a gap are untested, and on ten faces of other crystals ionisation energies were on average 0.8 eV too low in r²SCAN and 0.4 eV off in HSE06, and up to 1.7 and 1.1 too low."}, "notes": ["The slab was started in the crystal's magnetic order, and no other was tried at the face.", "The band edges given are the crystal's own.", "The surface stress is rough: in our test on one face of a metal, it went from 0.8 to 1.9 N/m with the mesh and the thickness.", "The moments are sizes, for each element's outermost atoms, however deep those lie. Each is within a sphere whose radius is about 0.4 of its atom's shortest bond, so a change in that bond at the face changes the value by that alone.", "The cut breaks 11.6 Rh–S (2.38 Å) and 2.9 Fe–S (2.32 Å) bonds per nm², for the two new faces together.", "The slab's two sides differ, so its energy and stress are their means, and any pair of numbers is in the order of the terminations.", "The slab's atoms weren't shaken in DFT, so any distortion that orders the orbitals at the face may have been missed. In our tests with a U on six faces whose ions have a choice of orbitals, shaking lowered two surface energies, by 12 and 23%.", "The slab is bare and stoichiometric. A learned potential (PET-OMat) chose its cut and starting positions, from which r²SCAN relaxed it, with its middle held. A reconstruction may have been missed.", "The remaining notes are on the crystal's structure and ground state.", "r²SCAN's large moments can open a gap in a chalcogenide or pnictide of Fe, Co or Ni that is really a metal, as FeSe is, though a real gap may also be over twice as wide.", "r²SCAN can choose the wrong magnetic order, or give one to a crystal that really has none."], "caution": "Some of these results are doubtful; see the notes after them.", "structure": {"origin_choice": 2, "cell": {"a": 9.891}, "sites": [["Fe", "8a", 0.125, 0.125, 0.125], ["Rh", "16d", 0.5, 0.5, 0.5], ["S", "32e", 0.2602, 0.2602, 0.2602]], "relaxed_in": "r²SCAN", "starting_structure": "a calculated one from the Materials Project", "slab": {"atoms": 70, "thickness_A": 17.5, "surface_cell": {"a": 6.99, "b": 9.91, "gamma": 90.0}}}, "values": {"mean_surface_energy_J_per_m2": 1.09, "ionisation_energy_eV": [5.46, 5.53], "electron_affinity_eV": [5.19, 5.26], "work_function_eV": [5.38, 5.45], "mean_tensile_surface_stress_averaged_over_directions_N_per_m": 0.3, "outer_atoms_move_out_from_slab_middle_A": [{"S": 0.07, "Fe": -0.77, "Rh": -0.19}, {"S": -0.11}], "moment_within_spheres_of_topmost_atoms_μB": [{"Fe": 3.12}, {"Fe": 3.2}], "their_moment_within_spheres_in_the_crystal_μB": [{"Fe": 3.11}, {"Fe": 3.11}]}, "ground_state": {"method": "r²SCAN", "program": "dft", "energy_above_hull_meV_per_atom": 0, "magnetic_order": "antiferromagnetic", "kind_of_order_is_decided_in_this_method": false}, "notes_on_the_results": {"notes": ["The slab has next to no gap. That may be because its faces have states of their own or charge passes between them, but also because its d or f electrons have filled other orbitals than in the crystal, so all its values are doubtful.", "A calculation of the band edges in HSE06 failed.", "The remaining notes are on the crystal's structure and ground state.", "Learned potentials relaxed some other structures of this formula and put them higher, and DFT didn't calculate them, so one may still be lower.", "The magnetic order is undecided, since the states that were compared may fill their orbitals differently.", "A distortion to a lower symmetry strains the crystal by up to 0.4% and shifts atoms by up to 0.01 Å, which is averaged out in the structure that is given."]}, "run_times": {"this_property": ["The learned potential PET-OMat, first guess at the structure, which DFT may not use (14 atoms): 6 s on 4 vCPUs (Intel Xeon).", "The learned potential PET-OMat, screening and relaxations of candidate slabs, 4 runs: from 1.9 min (at most 96 atoms, 1 face) to 5.2 min (at most 96 atoms, 7 faces) on 16 vCPUs, summing to 12 min.", "r²SCAN single point, 19 runs (spin-polarised): from 29 s (28 atoms, 9 k-points, cell with vacuum) to 11 min (70 atoms, 64 k-points, cell with vacuum) on 16 vCPUs, summing to 70 min.", "r²SCAN single point, 3 runs (14 atoms, spin-polarised): from 2.3 min to 3.8 min (both of those: 150 k-points) on 4 vCPUs (Intel Xeon), summing to 8.8 min.", "r²SCAN single point, 3 runs (spin-polarised, cell with vacuum): from 6.5 min (70 atoms, 48 k-points) to 18 min (84 atoms, 40 k-points) on 32 vCPUs (AMD EPYC), summing to 32 min.", "r²SCAN relaxation in a fixed cell, 12 runs (spin-polarised, cell with vacuum): from 69 s (28 atoms, 36 k-points, 4 steps) to 13 min (84 atoms, 18 k-points, 8 steps) on 16 vCPUs (AMD EPYC), summing to 66 min.", "HSE06 single point with band energies (14 atoms, 3×3×3 k-mesh, bands at 6 k-points, spin-polarised): 74 s on 16 vCPUs (AMD EPYC).", "r²SCAN single point with band energies, 2 runs (14 atoms, bands at 1 k-point, spin-polarised): 23 s (3×3×3 k-mesh) and 41 s (75 k-points) on 4 vCPUs (Intel Xeon).", "r²SCAN single point with band energies (70 atoms, 48 k-points, bands at 17 k-points, spin-polarised, cell with vacuum): 9.0 min on 32 vCPUs (AMD EPYC).", "HSE06 single point, with its SCF unconverged, 2 runs (42 atoms, 9 k-points, spin-polarised, cell with vacuum): 8.8 to 9.1 min each on 16 vCPUs (AMD EPYC).", "HSE06 single point, with its SCF unconverged (56 atoms, 6 k-points, spin-polarised, cell with vacuum): 7.1 min on 32 vCPUs (AMD EPYC).", "HSE06 single point, 2 runs (9 k-points, spin-polarised, cell with vacuum): 2.6 h (28 atoms) and 4.4 h (42 atoms) on 16 vCPUs (AMD EPYC).", "HSE06 single point, unfinished (56 atoms, 6 k-points, spin-polarised, cell with vacuum): 5.0 h on 32 vCPUs (AMD EPYC).", "HSE06 single point, unfinished (42 atoms, 9 k-points, spin-polarised, cell with vacuum): 5.0 h on 16 vCPUs (AMD EPYC).", "Together these used 423 vCPU-hours.", "These runs were for 4 cuts of its faces together."]}}